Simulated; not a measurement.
{"material": "Pm-3m NdZn(111) on P6₃/mmc Pt₂Si₃(0001)", "family": "joints between two conductors", "design": {"substrate": "Pt2Si3", "film": "NdZn", "fit": 1}, "method": "One abrupt interface between two stoichiometric slabs in vacuum, at 0 K, with the film strained to the substrate. Indices are on the axes of each space group's standard setting. Each crystal was relaxed beforehand in r²SCAN+rVV10 in VASP. The learned potential PET-MAD ranked its faces and endings, and with D3 chose the arrangement, and but for magnetic metals and some other magnets set the film's thinning and inner displacements and each slab's far face, which DFT holds as they are. r²SCAN+rVV10 in our DFT code (PAW, 480 eV, dipole correction) relaxed up to 6 Å on each side of the interface, and the same atoms of each slab alone, for up to three pairs of endings. The values are those of the pair with the highest work of separation less the cost of its two cuts, which is the potential's less what the bare slabs gain in DFT.", "check_against_measurements": {"summary": "The works were compared with published values for 30 pairs. The 6 pairs of solid elements, whose values rest on estimated surface energies, were 0.27 J/m² off (root mean square), but the 24 of a metal on a carbide, nitride or boride, mostly measured as liquid drops and then raised by 28% (the median by which the solid metals' calculated surface energies exceed their liquids' measured surface tensions), were 1.3 J/m² too high on average, and their differences hardly beat predicting none (1.15 against 1.26 J/m²). The work functions of 41 faces, nearly all of elements, were 0.31 eV off, and 0.11 eV too low on average. Works between other compounds, and the distance, are unchecked. About a fifth of the library was added after this comparison: most of its magnets, ordered alloys and semimetals, every crystal of over 24 atoms, and those with Pr, Nd or a noble gas.", "properties": {"work of separation": {"bar": "missed, with an error in a change of 1.18 J/m², against a bar of 0.45 and 1.44 for predicting no change", "least_change_taken_as_resolved": "1.45 J/m²"}, "contact potential": {"bar": "missed, with an error in a change of 0.41 eV, against a bar of 0.30 and 0.82 for predicting no change", "least_change_taken_as_resolved": "0.45 eV"}}}, "warnings": ["The 4f electrons of Nd are held in the core, as for a trivalent atom, by pslibrary's PAW files with an added f projector that was set by agreement with VASP.", "Nothing tests how far the two crystals would react in time, or whether this interface could be grown. Other faces, endings or oxygen contents can give very different values."], "caution": "Some of these results are doubtful; see the notes after them.", "substrate": {"formula": "Pt2Si3", "space_group": "P6_3/mmc", "lattice_lengths_A": [3.903, 3.903, 12.003], "face": "(0001)", "cells_in_the_ending": 1, "outer_planes_before_relaxing": "Pt, Si at 0.9 Å, Si at 2.4 Å", "on_the_relaxed_bare_face": "each element's outermost atom lies at a depth of 0.0 Å for Pt and 0.6 Å for Si", "bare_work_function_eV": 4.4}, "film": {"formula": "NdZn", "space_group": "Pm-3m", "lattice_lengths_A": [3.652, 3.652, 3.652], "face": "(111)", "cells_in_the_ending": 1, "outer_planes_before_relaxing": "Zn, Nd at 1.1 Å, Zn at 2.1 Å", "on_the_relaxed_bare_face": "each element's outermost atom lies at a depth of 0.0 Å for Zn and 0.7 Å for Nd", "note": "The lattice lengths are the unstrained crystal's, and the bare levels the strained film's.", "bare_work_function_eV": 3.71}, "fit": "4 cells of NdZn(111) on 7 of Pt₂Si₃(0001), with [1-10] along [5-4-10], in 92.3 Å² and 118 atoms; the film is strained by +0.0% and +0.0% in the plane and +0.2% along its normal", "values": {"work_of_separation_J_per_m2": 2.97, "shortest_distance_across_A": 2.4, "contact_potential_eV": -0.69}, "standard_errors": {}, "definitions": {"work_of_separation_J_per_m2": "The energy to part the interface into two relaxed slabs, with the film still strained.", "shortest_distance_across_A": "The shortest distance between an atom of the substrate and one of the film.", "contact_potential_eV": "The film's work function less the substrate's, on the bare faces that join."}, "search": ["the learned potential PET-MAD, with D3's dispersion, relaxed 96 placings of 6 pairs of endings, and has a work of separation of 2.94 J/m² for this one", "Pt₂Si₃ ends, before relaxing and in one cell of its face, in Pt, Si at 0.9 Å, Si at 2.4 Å", "NdZn ends, before relaxing and in one cell of its face, in Zn, Nd at 1.1 Å, Zn at 2.1 Å", "the potential has no spin, and was given La in place of Nd"], "other_endings": ["in the same DFT with Pt₂Si₃ ending in Si, Pt at 0.9 Å, Si at 2.2 Å and NdZn ending in Nd, Zn at 1.1 Å, Nd at 2.1 Å, which ranks 0.21 J/m² behind: contact potential −1.88 eV and work of separation 2.69 J/m², with a bare work function of 4.37 eV for Pt₂Si₃, a bare work function of 2.49 eV for NdZn and Zn–Si nearest across (its joined cell's furthest atom, of Nd, moved 2.07 Å; less sure, for a rearranged joined cell)", "in the same DFT with Pt₂Si₃ ending in Si, Pt at 1.4 Å, Si at 2.2 Å, which ranks 0.34 J/m² behind: contact potential −0.45 eV and work of separation 2.60 J/m², with a bare work function of 4.16 eV for Pt₂Si₃ and Zn–Si nearest across (its joined cell's furthest atom, of Zn, moved 1.42 Å; less sure, for a rearranged joined cell)"], "bonding": "shortest distance across 2.40 Å (Zn–Si, the film's atom first); contacts within 1.17 times their covalent radii and 0.7 Å of both atoms' shortest: Zn–Si 2.2 per nm² at 2.40–2.72 Å, Zn–Pt 17.3 per nm² at 2.56–2.78 Å, Nd–Si 6.5 per nm² at 3.02–3.29 Å, Nd–Pt 9.7 per nm² at 3.02–3.19 Å", "structure": {"cell_A": [[-1.951, 10.139, 0.0], [-7.805, -6.759, 0.0], [0.0, 0.0, 36.0]], "symbols": "Si Pt Si Si Pt Si Pt Si Si Pt Si Pt Si Si Pt Si Pt Si Si Pt Si Pt Si Si Pt Si Pt Si Si Pt Si Pt Si Si Pt Si Pt Si Si Pt Si Pt Si Si Pt Si Pt Si Si Pt Si Pt Si Si Pt Si Pt Si Si Pt Si Pt Si Si Pt Si Pt Si Si Pt Nd Zn Nd Zn Nd Zn Nd Zn Nd Zn Nd Zn Nd Zn Nd Zn Nd Zn Nd Zn Nd Zn Nd Zn Nd Zn Nd Zn Nd Zn Nd Zn Nd Zn Nd Zn Nd Zn Nd Zn Nd Zn Nd Zn Nd Zn Nd Zn", "substrate_atoms": 70, "positions_from_the_learned_potential_A": [[-5.86, -3.37, 6.55], [-5.86, -1.12, 7.34], [-3.91, -2.25, 8.29], [-5.85, -1.13, 9.84], [-3.9, -2.26, 10.69], [-5.87, -3.38, 12.09], [-3.8, -2.2, 13.36], [-5.92, -1.37, 14.14], [-3.6, -1.99, 15.75], [-5.79, -1.6, 16.53], [-7.81, 0.01, 6.55], [-7.81, 2.26, 7.34], [-5.86, 1.13, 8.29], [-7.8, 2.25, 9.84], [-5.85, 1.12, 10.69], [-7.84, -0.07, 12.0], [-5.93, 0.92, 13.36], [-7.7, 2.25, 14.27], [-5.84, 0.67, 15.76], [-7.37, 2.26, 16.65], [-3.91, 0.01, 6.55], [-3.91, 2.26, 7.34], [-1.96, 1.13, 8.29], [-3.9, 2.25, 9.84], [-1.95, 1.12, 10.69], [-3.93, -0.0, 11.95], [-2.16, 1.24, 13.36], [-4.16, 2.36, 14.13], [-2.41, 1.28, 15.75], [-4.4, 2.38, 16.53], [-5.86, 3.39, 6.55], [-5.86, 5.64, 7.34], [-3.91, 4.51, 8.29], [-5.85, 5.63, 9.84], [-3.9, 4.5, 10.69], [-5.88, 3.36, 12.08], [-4.03, 4.65, 13.45], [-6.01, 5.74, 14.27], [-4.12, 4.74, 15.93], [-6.17, 6.03, 16.65], [-0.01, 0.01, 6.55], [-7.81, -4.5, 7.34], [-7.81, 4.51, 8.29], [-7.8, -4.51, 9.84], [-7.8, 4.5, 10.69], [-0.05, -0.0, 12.08], [-7.87, 4.49, 13.38], [-7.93, -4.66, 14.27], [-7.86, 4.49, 15.8], [-8.08, -4.95, 16.66], [-1.96, 3.39, 6.55], [-1.96, 5.64, 7.34], [-7.81, -2.25, 8.29], [-1.95, 5.63, 9.84], [-7.8, -2.26, 10.69], [-2.03, 3.4, 11.99], [-7.97, -2.4, 13.45], [-2.01, 5.61, 14.42], [-7.98, -2.53, 15.94], [-2.0, 5.62, 16.86], [-3.91, 6.76, 6.55], [-1.96, -1.12, 7.34], [-1.96, 7.89, 8.29], [-1.95, -1.13, 9.84], [-1.95, 7.88, 10.69], [-3.87, 6.78, 12.0], [-1.85, 7.84, 13.45], [-1.81, -1.02, 14.11], [-1.7, 7.89, 15.93], [-1.65, -0.81, 16.51], [-5.93, 2.23, 29.45], [-4.95, 5.05, 28.48], [-3.0, 2.8, 27.36], [-5.92, 2.24, 26.35], [-4.95, 5.06, 25.19], [-2.99, 2.81, 24.09], [-5.92, 2.24, 23.04], [-4.88, 5.1, 22.02], [-3.08, 2.65, 20.94], [-6.41, 2.0, 19.21], [-4.79, 4.45, 18.92], [-2.28, 3.12, 17.84], [-4.95, -2.84, 29.45], [-3.98, -0.02, 28.48], [-3.98, 7.87, 27.36], [-4.95, -2.83, 26.35], [-3.97, -0.01, 25.19], [-3.97, 7.88, 24.09], [-4.94, -2.83, 23.04], [-3.96, -0.01, 22.11], [-4.06, 8.01, 20.95], [-4.48, -3.13, 19.18], [-3.94, -0.01, 18.34], [-4.03, 7.12, 17.82], [-2.03, 5.61, 29.45], [-8.86, 1.67, 28.48], [-6.91, -0.58, 27.36], [-2.02, 5.62, 26.35], [-8.85, 1.68, 25.19], [-6.9, -0.57, 24.09], [-2.02, 5.62, 23.04], [-8.83, 1.61, 22.01], [-6.71, -0.58, 20.95], [-2.01, 5.62, 19.62], [-9.44, 1.86, 18.92], [-7.5, -0.12, 17.83], [-1.05, 0.54, 29.45], [-7.88, -3.4, 28.48], [-7.88, 4.49, 27.36], [-1.04, 0.55, 26.35], [-7.87, -3.39, 25.19], [-7.87, 4.5, 24.09], [-1.04, 0.55, 23.04], [-7.93, -3.37, 22.01], [-7.85, 4.5, 21.17], [-0.97, 1.12, 19.22], [-7.4, -2.95, 18.93], [-7.86, 4.5, 18.21]], "relaxed_positions_A": [[-5.86, -3.37, 6.55], [-5.86, -1.12, 7.34], [-3.91, -2.25, 8.29], [-5.85, -1.13, 9.84], [-3.9, -2.26, 10.69], [-5.76, -3.5, 12.05], [-3.63, -2.49, 13.38], [-5.76, -1.77, 14.25], [-3.47, -2.28, 15.83], [-5.67, -1.95, 16.63], [-7.81, 0.01, 6.55], [-7.81, 2.26, 7.34], [-5.86, 1.13, 8.29], [-7.8, 2.25, 9.84], [-5.85, 1.12, 10.69], [-7.72, -0.13, 11.92], [-5.74, 0.46, 13.37], [-7.51, 1.87, 14.24], [-5.7, 0.33, 15.79], [-7.25, 1.94, 16.61], [-3.91, 0.01, 6.55], [-3.91, 2.26, 7.34], [-1.96, 1.13, 8.29], [-3.9, 2.25, 9.84], [-1.95, 1.12, 10.69], [-3.87, -0.1, 11.85], [-1.96, 0.79, 13.35], [-3.99, 1.98, 14.13], [-2.3, 0.98, 15.77], [-4.3, 2.09, 16.52], [-5.86, 3.39, 6.55], [-5.86, 5.64, 7.34], [-3.91, 4.51, 8.29], [-5.85, 5.63, 9.84], [-3.9, 4.5, 10.69], [-5.8, 3.3, 11.92], [-3.85, 4.27, 13.44], [-5.83, 5.42, 14.21], [-3.97, 4.44, 15.92], [-6.01, 5.69, 16.57], [-0.01, 0.01, 6.55], [-7.81, -4.5, 7.34], [-7.81, 4.51, 8.29], [-7.8, -4.51, 9.84], [-7.8, 4.5, 10.69], [0.03, -0.11, 12.01], [-7.68, 4.09, 13.35], [-7.76, -5.04, 14.24], [-7.72, 4.16, 15.74], [-7.95, -5.24, 16.6], [-1.96, 3.39, 6.55], [-1.96, 5.64, 7.34], [-7.81, -2.25, 8.29], [-1.95, 5.63, 9.84], [-7.8, -2.26, 10.69], [-1.93, 3.27, 12.04], [-7.76, -2.8, 13.45], [-1.83, 5.24, 14.41], [-7.85, -2.85, 15.95], [-1.87, 5.33, 16.82], [-3.91, 6.76, 6.55], [-1.96, -1.12, 7.34], [-1.96, 7.89, 8.29], [-1.95, -1.13, 9.84], [-1.95, 7.88, 10.69], [-3.73, 6.64, 12.07], [-1.68, 7.46, 13.46], [-1.62, -1.41, 14.23], [-1.59, 7.6, 15.93], [-1.52, -1.09, 16.61], [-5.84, 1.95, 29.32], [-4.86, 4.77, 28.35], [-2.91, 2.52, 27.23], [-5.83, 1.96, 26.22], [-4.86, 4.77, 25.06], [-2.9, 2.52, 23.97], [-5.83, 1.96, 22.91], [-4.81, 4.78, 21.98], [-2.83, 2.42, 20.88], [-6.26, 1.74, 19.16], [-4.69, 4.21, 18.87], [-2.21, 2.81, 17.81], [-4.86, -3.12, 29.32], [-3.89, -0.3, 28.35], [-3.89, 7.59, 27.23], [-4.86, -3.11, 26.22], [-3.88, -0.3, 25.06], [-3.88, 7.59, 23.97], [-4.85, -3.11, 22.91], [-3.86, -0.29, 22.01], [-3.99, 7.63, 20.87], [-4.43, -3.4, 19.01], [-3.88, -0.27, 18.38], [-3.9, 6.83, 17.84], [-1.94, 5.33, 29.32], [-8.77, 1.39, 28.35], [-6.82, -0.86, 27.23], [-1.93, 5.34, 26.22], [-8.76, 1.39, 25.06], [-6.81, -0.86, 23.97], [-1.93, 5.34, 22.91], [-8.76, 1.36, 21.95], [-6.72, -0.77, 20.9], [-1.9, 5.35, 19.57], [-9.24, 1.56, 18.86], [-7.35, -0.45, 17.87], [-0.96, 0.26, 29.32], [-7.79, -3.68, 28.35], [-7.79, 4.21, 27.23], [-0.95, 0.27, 26.22], [-7.78, -3.68, 25.06], [-7.78, 4.21, 23.97], [-0.95, 0.27, 22.91], [-7.79, -3.65, 21.99], [-7.79, 4.22, 21.04], [-0.93, 0.71, 19.04], [-7.37, -3.33, 18.89], [-7.7, 4.21, 18.14]], "largest_force_eV_per_A": 0.061}, "notes_on_the_results": {"warnings": ["In the joined cell, through much of the slab of Pt₂Si₃, some distances between neighbours have changed by about 0.4 Å beyond any strain, so it may no longer have the structure that is named."]}, "run_times": ["structure search with the learned potential PET-MAD and D3 (118 atoms): 384 s on 16 vCPUs (Intel Xeon).", "r²SCAN+rVV10 relaxation of a slab in our DFT code, 8 runs (48 to 118 atoms): 42 to 1,231 s each on 16 vCPUs (AMD EPYC, Intel Xeon).", "r²SCAN+rVV10 single point of a slab in our DFT code, 8 runs (48 to 118 atoms): 55 to 508 s each on 16 vCPUs (Intel Xeon)."]}